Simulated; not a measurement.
{"formula": "CuZn3W4O16", "space_group": "P2", "property": "effective masses", "method": {"name": "r²SCAN without spin–orbit coupling or phonons, as the bare bands' conductivity masses, averaged over each edge's carriers at 300 K", "program": "The DFT code and BoltzTraP2 26.3.1", "known_error": "We have no test on magnets or on bands as narrow as its electrons' and holes', whose masses depend strongly on the functional, and whose real carriers often hop as small polarons."}, "notes": ["A carrier's mass is the harmonic mean over directions.", "The distance to the next band is the least at one k-point, among the states within 0.1 eV of the edge.", "A density-of-states mass is that of one band with both spins which would hold as many carriers.", "The moments are held in their order, which a real crystal may have lost at 300 K. Another order, even of nearly the same energy, can halve or double a heavy mass.", "The calculated cell is nearly 2 copies of a smaller one. That folds the bands, so the next band can be the same one, brought from another wavevector.", "The remaining notes are on the crystal's structure and ground state.", "r²SCAN can choose the wrong magnetic order, or give one to a crystal that really has none."], "caution": "Some of these results are doubtful; see the notes after them.", "values": {"electron_mass_mₑ": 4.1, "electron_masses_by_direction_mₑ": {"along a": 1.8, "normal to the ab plane": 9.8, "along b": 19}, "electron_density_of_states_mass_mₑ": 3.0, "effective_density_of_conduction_states_at_300_K_per_cm3": 1.3e+20, "distance_to_the_next_conduction_band_of_its_spin_eV": 1.64, "distance_to_the_conduction_bottom_of_the_other_spin_eV": 1.67, "hole_mass_mₑ": 5.8, "hole_masses_by_direction_mₑ": {"at 17° from the normal to the ab plane": 3.6, "along b": 5.8, "at 17° from a": 16}, "hole_density_of_states_mass_mₑ": 3.2, "effective_density_of_valence_states_at_300_K_per_cm3": 1.5e+20, "distance_to_the_next_valence_band_of_its_spin_eV": 0.79, "distance_to_the_valence_top_of_the_other_spin_eV": 0.5}, "structure": {"cell": {"a": 6.669, "b": 5.762, "c": 6.846, "beta": 92.61}, "sites": [["Cu", "1a", 0, 0.0085, 0], ["Zn", "1d", 0.5, 0.0178, 0.5], ["Zn", "2e", 0.2509, 0.6549, 0.7489], ["W", "1b", 0, 0.1535, 0.5], ["W", "1c", 0.5, 0.1592, 0], ["W", "2e", 0.2494, 0.519, 0.251], ["O", "2e", 0.0422, 0.7095, 0.2008], ["O", "2e", 0.0495, 0.2314, 0.2374], ["O", "2e", 0.2038, 0.4424, 0.5152], ["O", "2e", 0.2068, 0.9609, 0.5514], ["O", "2e", 0.2859, 0.9719, 0.9547], ["O", "2e", 0.2991, 0.445, 0.9861], ["O", "2e", 0.4552, 0.2333, 0.2645], ["O", "2e", 0.4558, 0.7142, 0.2988]], "relaxed_in": "r²SCAN", "starting_structure": "a calculated one from the Materials Project"}, "ground_state": {"method": "r²SCAN", "program": "dft", "energy_above_hull_meV_per_atom": 7, "magnetic_order": "ferromagnetic", "kind_of_order_is_decided_in_this_method": false}, "notes_on_the_results": {"notes": ["The gap of these bands, 0.69 eV, is well under HSE06's, 3.13, but HSE06 can overstate the gaps of such compounds, so either may be the nearer.", "The remaining notes are on the crystal's structure and ground state.", "The magnetic order is undecided, since the lowest states are too close to rank with confidence.", "The gap depends on the order: in r²SCAN and on the same k-points, another state, with opposed spins and no net moment, has a gap that is 0.14 eV wider.", "Without a U, the gap in r²SCAN of a compound with moments on an open d shell can be several times too narrow."]}, "run_times": {"this_property": ["r²SCAN single point with band energies, 4 runs (24 atoms, 160 k-points, spin-polarised): from 72 s to 1.8 min (both of those: bands at 320 k-points) on 16 vCPUs (AMD EPYC), summing to 6.0 min.", "BoltzTraP2, band interpolation and Boltzmann transport (24 atoms, 3 bands, 306 irreducible k-points): 3 s on 4 vCPUs (AMD EPYC).", "Together these used 97 vCPU-minutes."]}}